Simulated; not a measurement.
{"formula": "In9Sn4S17", "space_group": "Pbam", "property": "relaxed structure and formation energy", "method": {"name": "r²SCAN", "program": "dft", "known_error": "On compounds other than oxides and halides in our tests, it missed measured formation enthalpies by 0.06 eV per atom and volumes by 1.6% on average. Its competing phases and elements may have used any of our builds. Put on one zero, their energies agreed within 0.13 meV per atom in nine of ten, but about one magnetic run in fifty ended in another state."}, "notes": ["The values with spin–orbit coupling rest on a further run, with no atom moved. All the others leave it out.", "The hull is built from a list of measured and predicted phases of these elements, in the same method. Most of those were relaxed by a learned potential and then loosely by DFT, which in a few left the potential's cell as it was.", "The states at the Fermi level are averaged over about 0.1 eV.", "A label such as In1 counts that element's sites, in the structure's order.", "Our list of phases has no other structure of this formula, so none was compared.", "The relaxed crystal is itself among the listed phases, one from the Materials Project."], "structure": {"cell": {"a": 15.417, "b": 22.801, "c": 3.827}, "sites": [["In", "2a", 0, 0, 0], ["In", "4g", 0.0478, 0.4239, 0], ["In", "4g", 0.1627, 0.2648, 0], ["In", "4h", 0.0585, 0.1409, 0.5], ["In", "4h", 0.2321, 0.8915, 0.5], ["Sn", "4h", 0.1087, 0.7096, 0.5], ["Sn", "4h", 0.2244, 0.5618, 0.5], ["S", "2d", 0, 0.5, 0.5], ["S", "4g", 0.0175, 0.2123, 0], ["S", "4g", 0.1115, 0.6263, 0], ["S", "4g", 0.1296, 0.0731, 0], ["S", "4g", 0.1949, 0.8199, 0], ["S", "4g", 0.2128, 0.4635, 0], ["S", "4h", 0.0685, 0.9338, 0.5], ["S", "4h", 0.1018, 0.3469, 0.5], ["S", "4h", 0.2162, 0.196, 0.5]], "relaxed_in": "r²SCAN", "before_relaxation": {"source": "a calculated one from the Materials Project", "space_group": "Pbam", "cell": {"a": 15.393, "b": 22.837, "c": 3.886}, "sites": [["In", "2a", 0, 0, 0], ["In", "4g", 0.0516, 0.4206, 0], ["In", "4g", 0.1685, 0.2592, 0], ["In", "4h", 0.0672, 0.1362, 0.5], ["In", "4h", 0.2292, 0.8892, 0.5], ["Sn", "4h", 0.0903, 0.7162, 0.5], ["Sn", "4h", 0.2047, 0.5642, 0.5], ["S", "2d", 0, 0.5, 0.5], ["S", "4g", 0.0196, 0.2102, 0], ["S", "4g", 0.1041, 0.6275, 0], ["S", "4g", 0.1338, 0.0704, 0], ["S", "4g", 0.1899, 0.8168, 0], ["S", "4g", 0.2115, 0.4597, 0], ["S", "4h", 0.0674, 0.9335, 0.5], ["S", "4h", 0.1007, 0.3413, 0.5], ["S", "4h", 0.223, 0.1916, 0.5]]}}, "values": {"formation_energy_eV_per_atom": -0.65, "energy_above_hull_meV_per_atom": 40, "cohesive_energy_eV_per_atom": 3.48, "band_gap_eV": 0.0, "states_at_fermi_level_per_eV_per_atom": 0.08, "unenhanced_sommerfeld_coefficient_mJ_per_K2_per_mol_of_atoms": 0.18, "density_g_per_cm3": 5.07, "volume_Å3_per_atom": 22.42, "magnetic_order": "none", "formation_energy_with_spin_orbit_eV_per_atom": -0.646, "band_gap_with_spin_orbit_eV": 0.0, "states_at_fermi_level_with_spin_orbit_per_eV_per_atom": 0.08, "dimensions_of_bonding": 3, "is_polar": false, "nearest_neighbours_Å": {"In–S": 2.53, "Sn–S": 2.7}, "neighbours": {"In1, In3, In4 and In5": "6 S at 2.53 to 2.84 Å [InS₆ octahedron, uneven bonds, angles 84 to 103°]", "In2": "6 S at 2.69 to 2.73 Å [InS₆ octahedron, angles 86 to 92°]", "Sn1": "5 S (2 at 2.70, 1 at 2.72 and 2 at 3.26 Å) [3 more S at 3.43 to 3.49 Å]", "Sn2": "7 S (2 at 2.95, 4 at 2.97 and 1 at 3.19 Å) [1 more S at 3.74 Å]", "S1": "4 In at 2.69 Å", "S2": "3 In (1 at 2.54 and 2 at 2.59 Å) and 2 Sn at 3.26 Å", "S3": "4 Sn (2 at 2.70 and 2 at 2.97 Å) and 1 In at 2.71 Å", "S4 and S6": "3 In at 2.60 to 2.70 Å and 2 Sn at 2.95 to 2.97 Å", "S5": "3 In (1 at 2.53 and 2 at 2.58 Å)", "S7": "4 In (1 at 2.59, 2 at 2.66 and 1 at 2.70 Å)", "S8": "5 In (2 at 2.73, 1 at 2.76 and 2 at 2.84 Å)", "S9": "3 In (2 at 2.61 and 1 at 2.74 Å) and 2 Sn at 2.72 and 3.19 Å"}, "shortest_distances_of_other_pairs_Å": {"In–In": 3.77, "In–Sn": 3.8, "Sn–Sn": 3.81}, "lowest_mixture_of_other_formulas": [{"formula": "In2S3", "space_group": "I4_1/amd", "share_of_atoms": 0.694, "formation_energy_eV_per_atom": -0.767, "structure_is_from": "the Materials Project"}, {"formula": "SnS", "space_group": "Pnma", "share_of_atoms": 0.256, "formation_energy_eV_per_atom": -0.488, "structure_is_from": "the Materials Project"}, {"formula": "In4SnS4", "space_group": "Pa-3", "share_of_atoms": 0.05, "formation_energy_eV_per_atom": -0.658, "structure_is_from": "the Materials Project"}], "energy_above_that_mixture_meV_per_atom": 40}, "notes_on_the_results": {"notes": ["DFT reaches this structure both by itself and after a learned potential has taken the relaxation's first steps. No distortion of lower symmetry was looked for, except any that an order of spins or orbitals brings, so the crystal may be unstable against one.", "Through its 6 S, each In shares a face with 0 to 1 Sn, edges with 6 to 7 In and 0 to 1 Sn, and corners with 1 to 4 In (In–S–In 118 to 180°) and 2 to 6 Sn. Through its 5 S, Sn1 shares a face with 1 Sn, edges with 1 In and 2 Sn, and corners with 9 In and 2 Sn (Sn–S–Sn 144°). Through its 7 S, Sn2 shares faces with 1 In and 3 Sn, an edge with 1 In, and corners with 12 In and 2 Sn.", "The formation energy is relative to tetragonal In, grey Sn and orthorhombic S₈.", "No moments survive from a start with parallel spins.", "Its Fermi level lies about 0.5 eV above a gap of about 0.5 eV, with 2 electrons between them for every 60 atoms."]}, "run_times": {"relaxation_and_ground_state": ["The learned potential PET-MAD, first guess at the structure, which DFT may not use (60 atoms): 16 s on 4 vCPUs (AMD EPYC).", "r²SCAN single point, 4 runs (60 atoms): from 22 s (10 k-points, spin-polarised) to 1.8 min (28 k-points, spin-polarised, light settings) on 16 vCPUs, summing to 3.6 min.", "r²SCAN relaxation, 4 runs (60 atoms): from 19 s (12 k-points, 4 steps) to 1.7 min (32 k-points, 12 steps) on 16 vCPUs (AMD EPYC), summing to 3.8 min.", "r²SCAN single point with band energies (60 atoms, 32 k-points, bands at 54 k-points): 52 s on 16 vCPUs (AMD EPYC).", "r²SCAN single point with density of states (60 atoms, 24 k-points, 192-point k-mesh for the density of states): 57 s on 16 vCPUs (Intel Xeon).", "r²SCAN+SOC single point with density of states (60 atoms, 24 k-points, 192-point k-mesh for the density of states): 6.2 min on 16 vCPUs (Intel Xeon).", "Together these used 4.1 vCPU-hours."]}}